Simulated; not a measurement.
{"formula": "ZrS2Br2", "space_group": "P-1", "property": "spin–orbit splittings at the band edges", "method": {"name": "r²SCAN with spin–orbit coupling", "program": "dft", "known_error": "In our tests on 11 semiconductors with no atom heavier than tellurium, r²SCAN's split-off energies were typically 5% under the measured ones (in Carrier and Wei, arXiv:cond-mat/0403409), while its gaps are usually too narrow, and its spin splittings have had only one test against measurement (Sakano et al., arXiv:1205.3005)."}, "notes": ["The bands, and so the gap, were made self-consistent with spin–orbit coupling, with no atom moved.", "The crystal has an inversion, which with time reversal keeps every level twofold, so no band's spins are split.", "Coordinates of k are in the reciprocal axes of the conventional cell.", "The remaining notes are on the crystal's structure and ground state.", "The gap in r²SCAN+rVV10 is typically 20 to 30% too narrow, by our tests."], "values": {"r²SCAN_gap_without_the_coupling_eV": 1.63, "r²SCAN_gap_with_the_coupling_eV": 1.63, "valence_top_at": "near k = (0.43, 0.2, −0.29)", "conduction_bottom_at": "near k = (0.23, 0.17, −0.04)", "valence_spin_splitting_meV": 0, "valence_spin_splitting_coefficient_α_eV_Å": 0, "conduction_spin_splitting_meV": 0, "conduction_spin_splitting_coefficient_α_eV_Å": 0}, "structure": {"cell": {"a": 6.745, "b": 6.908, "c": 7.214, "alpha": 66.9, "beta": 68, "gamma": 60.88}, "sites": [["Zr", "2i", 0.139, 0.2185, 0.0018], ["S", "2i", 0.0591, 0.585, 0.692], ["S", "2i", 0.2375, 0.4656, 0.1198], ["Br", "2i", 0.182, 0.9836, 0.7539], ["Br", "2i", 0.4084, 0.8406, 0.2458]], "relaxed_in": "r²SCAN+rVV10", "starting_structure": "a calculated one from the Open Quantum Materials Database"}, "ground_state": {"method": "r²SCAN+rVV10", "program": "dft", "energy_above_hull_meV_per_atom": 0, "magnetic_order": "none"}, "notes_on_the_results": {"notes": ["Without the coupling, neither edge is a threefold level that lies clear of the other bands, so no split-off energy is given."]}, "run_times": {"this_property": ["r²SCAN single point (10 atoms, 48 k-points): 13 s on 4 vCPUs (Intel Xeon).", "r²SCAN single point (10 atoms, 180 k-points): 11 s on 16 vCPUs (Intel Xeon).", "r²SCAN single point with band energies (10 atoms, 48 k-points, bands at 156 k-points): 13 s on 16 vCPUs (Intel Xeon).", "r²SCAN single point with band energies, 3 runs (10 atoms, 48 k-points): from 17 s (bands at 30 k-points) to 23 s (bands at 45 k-points) on 4 vCPUs (Intel Xeon), summing to 57 s.", "r²SCAN+SOC single point with band energies (10 atoms, 48 k-points, with a search for the band edges over many further k-points): 9 s on 16 vCPUs (Intel Xeon).", "Together these used 13 vCPU-minutes."]}}